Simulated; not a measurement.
{"formula": "Na2P2S6", "space_group": "P2_1/m", "property": "Seebeck coefficient against doping and temperature", "of": {"carriers": "holes"}, "method": {"name": "Boltzmann equation at a constant relaxation time, on r²SCAN's bands with spin–orbit coupling", "program": "The DFT code and BoltzTraP2 26.3.1", "known_error": "In our only tests with gaps over 1 eV in r²SCAN, on three oxides and TiCoSb, whose gaps reach 2.2 eV, it fell short of all 14 measured coefficients, typically by a third. Our checks add no k-points between the lines that a note describes, so a value can occasionally be off by several times what they show, above all where many bands cross near an edge, as in a supercell."}, "notes": ["Each mass is that of one parabolic band with as many holes and the same conductivity or Seebeck coefficient.", "The values without an axis are for grains of all orientations side by side. In so low a symmetry the axes are the conductivity's principal ones, which are found anew at each doping and temperature.", "While one sign of carrier conducts, the coefficient depends on how the relaxation time changes with energy, and not on its length. The second set of values has scattering in proportion to the density of states, which in doped crystals missed measurements by more, nearly always falling short, and sometimes had the wrong sign.", "Doping only moves the Fermi level in the static crystal's bands, which is crude at 10²¹ per cm³. Phonon drag and polarons are left out, and whether the crystal can be so doped or so heated isn't calculated.", "The remaining notes are on the crystal's structure and ground state.", "The gap in r²SCAN is typically 20 to 30% too narrow, by our tests."], "caution": "Some of these results are doubtful; see the notes after them.", "values": {"net_doping_per_cm3": [1e+18, 1e+19, 1e+20, 1e+21], "seebeck_coefficient_microvolt_per_K": {"300 K": [710, 512, 315, 126], "600 K": [774, 575, 377, 180], "900 K": [805, 606, 408, 210]}, "seebeck_coefficient_with_scattering_by_density_of_states_microvolt_per_K": {"300 K": [659, 461, 266, 95], "600 K": [751, 552, 355, 167], "900 K": [796, 598, 400, 206]}, "seebeck_coefficient_by_axis_microvolt_per_K": {"best conducting": {"300 K": [699, 501, 303, 114], "600 K": [769, 570, 372, 178], "900 K": [805, 607, 408, 211]}, "second": {"300 K": [692, 494, 298, 150], "600 K": [783, 584, 386, 182], "900 K": [804, 606, 407, 206]}, "third": {"300 K": [751, 552, 353, 118], "600 K": [770, 571, 374, 180], "900 K": [806, 607, 409, 212]}}, "conductivity_over_relaxation_time_1e18_per_ohm_m_s": {"300 K": [0.0096, 0.096, 0.94, 7.8], "600 K": [0.0064, 0.064, 0.64, 5.7], "900 K": [0.005, 0.05, 0.49, 4.5]}, "conductivity_over_relaxation_time_by_axis_1e18_per_ohm_m_s": {"best conducting": {"300 K": [0.013, 0.13, 1.3, 9.9], "600 K": [0.0081, 0.081, 0.8, 7.0], "900 K": [0.0062, 0.062, 0.61, 5.6]}, "second": {"300 K": [0.0086, 0.085, 0.82, 7.4], "600 K": [0.006, 0.059, 0.59, 5.5], "900 K": [0.0047, 0.047, 0.46, 4.3]}, "third": {"300 K": [0.0073, 0.073, 0.73, 6.2], "600 K": [0.0053, 0.053, 0.52, 4.5], "900 K": [0.004, 0.04, 0.4, 3.7]}}, "fermi_level_below_the_valence_band_top_eV": {"300 K": [-0.15, -0.1, -0.03, 0.04], "600 K": [-0.37, -0.25, -0.13, 0.0], "900 K": [-0.6, -0.42, -0.24, -0.05]}, "conductivity_mass_in_electron_masses": {"300 K": [2.9, 2.9, 3.0, 3.6], "600 K": [4.4, 4.4, 4.4, 5.0], "900 K": [5.7, 5.7, 5.7, 6.2]}, "seebeck_mass_in_electron_masses": {"300 K": [5.4, 5.4, 5.3, 4.8], "600 K": [4.4, 4.4, 4.3, 4.0], "900 K": [3.7, 3.7, 3.7, 3.5]}, "highest_power_factor_over_relaxation_time_1e10_W_per_m_K2_s": {"300 K": 14, "600 K": 18, "900 K": 20}, "doping_at_that_power_factor_per_cm3": {"300 K": 5e+20, "600 K": 9e+20, "900 K": 1e+21}, "seebeck_coefficient_at_that_power_factor_microvolt_per_K": {"300 K": 181, "600 K": 190, "900 K": 210}, "gap_of_these_bands_eV": 2.38}, "structure": {"cell": {"a": 6.742, "b": 7.89, "c": 9.062, "beta": 91.44}, "sites": [["Na", "4f", 0.1949, 0.0155, 0.3011], ["P", "2e", 0.7155, 0.25, 0.3754], ["P", "2e", 0.8344, 0.25, 0.0688], ["S", "2e", 0.1277, 0.25, 0.0571], ["S", "2e", 0.4578, 0.25, 0.4754], ["S", "2e", 0.6695, 0.25, 0.8871], ["S", "2e", 0.9554, 0.25, 0.5095], ["S", "4f", 0.2639, 0.5529, 0.7836]], "relaxed_in": "r²SCAN", "starting_structure": "a calculated one from the Materials Project"}, "ground_state": {"method": "r²SCAN", "program": "dft", "energy_above_hull_meV_per_atom": 0, "magnetic_order": "none"}, "notes_on_the_results": {"notes": ["The bands have a gap of 2.38 eV, against a gap of 2.39 eV without spin–orbit coupling.", "Within 0.3 eV of their top, the valence bands have maxima at the zone-boundary point k = (0, 0, 0.5) (one valley), at Γ (one valley, 0.02 eV lower), at the zone-boundary point k = (0.5, 0, 0) (one valley, 0.03 eV lower), at the zone-boundary point k = (0, 0.5, 0) (one valley, 0.03 eV lower) and further off at other points. Here k is in the reciprocal axes of the conventional cell. Valleys with a barrier of under 15 meV between them count as one. Where two bands cross, the interpolation can make the crossing look like a valley.", "The sums count the calculated bands' states within 1.2 eV of the band edges, with BoltzTraP2's limit on the Fermi function's argument (fd._FD_XMAX) set to 60. For the second set, our script finds the mean squared velocity at each energy in bins of 0.005 meV, on up to eight randomly shifted k-meshes.", "BoltzTraP2 interpolated the bands from 673 k-points that symmetry leaves distinct, and misses further points near the edges by about 1 meV. The crystal's lattice planes lie up to 9.1 Å apart, so each k-point near a band edge was put on a line of 16 across the zone, at right angles to those planes. As a check, the sums were repeated with lines of half as many, and with a Fourier series that is smoother from one line to the next, each time with other random shifts. That changes the given tables of Seebeck coefficients and conductivities by 1% or less, with a coefficient's size taken as at least 86 μV/K and at most 500.", "The highest power factor is sought among the dopings of 10¹⁷ to 10²¹ per cm³ that give the coefficient the carriers' own sign, and leave the Fermi level within 0.5 eV of the gap. At 900 K it is still rising at one of those limits."]}, "run_times": {"this_property": ["r²SCAN+SOC single point with band energies, 2 runs (20 atoms, 24 k-points): 50 s (bands at 28 k-points) and 2.7 min (bands at 137 k-points) on 16 vCPUs (Intel Xeon).", "r²SCAN+SOC single point with band energies, 3 runs (20 atoms, 24 k-points): from 2.3 min (bands at 183 k-points) to 3.6 min (bands at 184 k-points) on 16 vCPUs (Intel Xeon), summing to 9.5 min.", "BoltzTraP2, band interpolation and Boltzmann transport, 3 runs (20 atoms, 16 bands): from 10 s (341 irreducible k-points) to 17 s (673 irreducible k-points) on 4 vCPUs (AMD EPYC), summing to 41 s.", "BoltzTraP2, band interpolation and search for valleys (20 atoms, 16 bands, 129 irreducible k-points): 1 s on 4 vCPUs (AMD EPYC).", "Together these used 3.5 vCPU-hours."]}}